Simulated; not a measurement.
{"step": "RuCp2* + H* → Ru(Cp)* + CpH*", "abbreviations": {"CpH": "cyclopentadiene, C5H6", "Cp": "cyclopentadienyl, C5H5"}, "face": "Ru(0001)", "about": "Part of a network of reactions for the thermal atomic layer deposition of Ru on itself. The slab was cut from the crystal at rev-vdW-DF2's lattice (a = 2.711, c = 4.276 Å), and is 6.4 Å thick, with its lowest 50% of atoms held. In rev-vdW-DF2's tests of this slab with Cl, CO and an adatom, a finer k-mesh than the energies' moved an energy of adsorption by up to 0.01 eV (0.5%), a wider cell (where the site was the same) by 0.01 eV (0.6%), and more held layers by 0.07 eV (3.3%), where the percentages are of those energies' mean size.", "method": "Plane-wave PAW DFT in our DFT code. rev-vdW-DF2 made the structures and vibrations, from starts that learned potentials proposed, and r²SCAN+rVV10, optB88-vdW and RPBE are single points on those structures. optB88-vdW is close kin to rev-vdW-DF2, so their agreement shows little, and RPBE has no dispersion, so it binds large fragments too weakly. A star marks what is adsorbed. Each fragment is alone in its cell on a clean face, where a film that grows is crowded and rough. Energies are electronic, with no zero-point energy unless they say so. The slab is Ru100, with its lowest 50 atoms held, in a cell of 1.59 nm² by 27.5 Å, with a dipole correction. Its k-mesh is 2×2 shifted for structures and 3×3 shifted for energies, which are extrapolated from a Gaussian smearing of 0.2 eV. Each energy had a search for lower electronic states. rev-vdW-DF2's also tested for a magnet, and the other methods have spin only where it found one. Wavenumbers are with the slab held still, so by the reduced mass the stretch of a bond to one of its atoms is too low, by up to about half where that atom is much the lighter. Reactants and products are each at their lowest found, and apart, from runs that aren't among those timed here. For a metal complex that any cycle doses, a whole silane, H2, O2, O3 and N2O, that is only among the forms in which it lands from the gas. Atoms count as bonded within 1.22 times the sum of their covalent radii plus 0.1 Å, and hollows of different stacking aren't told apart.", "search": "The learned potential PET-MAD began 64 scans, and refined the lowest. Another learned potential climbed from 32 copies of the lowest tops. DFT tried 4 of the lowest paths, and a lower one may exist. Moves between sites and conformers are taken to be faster than the step. One calculator jumped between all these structures, which is the likely cause of any warning on its trajectory's energy.", "known_errors": ["Against 15 barriers of small molecules on Ru, Rh, Ir and NiAl, derived from measurements (three are those of functionals that match molecular beams, one of them RPBE), the mean absolute error was 0.41 eV (46% of the mean size) in rev-vdW-DF2, 0.50 (55%) in r²SCAN+rVV10, 0.35 (39%) in optB88-vdW and 0.16 (18%) in RPBE. On average rev-vdW-DF2 put the 7 from the gas 0.56 eV (77%) too low, the 5 splittings on the surface 0.29 eV (31%) too low and the 3 recombinations 0.28 eV (22%) too high. In rev-vdW-DF2, 29 differences between them of over 0.2 eV (0.87 on average) were 58% off, and 86% had the right sign. So rev-vdW-DF2 missed our pass mark (0.2 eV and 25%, with differences under 50% off and 85% right in sign). RPBE met it. Trends between faces are barely tested. No measured case had a halogen, a precursor or a large ligand, or was on Mo or a silicide.", "In all 26 whole reactions that were checked against tabulated enthalpies (of metal halides, carbonyls and RuO₄), all four methods put the way from the gaseous precursor to the film too far uphill, by a mean 1.6 to 1.9 eV a molecule (47% to 57% of the mean size). Their spread doesn't show this error, and how it's shared among the steps is unknown.", "A random 162 steps were searched again on PET-MAD alone, about three times as hard and from another seed. In rev-vdW-DF2 its top was over 0.1 eV lower (about 14% of a typical barrier) in 24, and that much higher in 11. Only 10 of the lower ones were converged saddles that lead to the products, and those were at most 0.5 eV lower.", "As a test of the program alone, VASP made r²SCAN+rVV10 single points on the same structures for 1099 steps of smaller fragments without spin. Its barriers differed from our DFT code's by a mean 0.004 eV (0.6% of their mean size), and by at most 0.03."], "outcome": "On the lowest proposed path DFT couldn't converge this step's saddle, so the barrier is only an estimate, which may be too high or too low. The top is no stationary point: DFT relaxed it with its reacting coordinates held where PET-MAD's path was highest, and with springs on any other bond within the adsorbate that was about to part. Its distances from the slab were held too, as a first relaxation slid away from that point or was otherwise unsound. ", "reaction_energy_eV": {"rev-vdW-DF2": -1.63, "r²SCAN+rVV10": -1.69, "optB88-vdW": -1.69, "RPBE": -1.24, "range": "0.45 eV, 29% of their mean size (0.06 eV without RPBE)", "signs": "agree"}, "in_rev-vdW-DF2": {"apart": {"RuCp2*": "C to 1 Ru (×3)", "H*": "H to 3 Ru", "Ru(Cp)*": "Ru to 3 Ru", "CpH*": "C to 1 Ru (×4); H to 1 Ru"}, "at_the_top": {"bonds_to_the_slab_Å": {"H22–Ru(s)": [1.9, 1.9, 1.96]}, "own_bonds_Å": {"Ru1–C2": 2.16, "Ru1–C4": 2.18, "C2–C4": 1.43, "Ru1–C6": 2.19, "C4–C6": 1.43, "Ru1–C8": 2.21, "C6–C8": 1.44, "Ru1–C10": 2.19, "C2–C10": 1.44, "C8–C10": 1.43, "Ru1–C12": 2.24, "Ru1–C14": 2.27, "C12–C14": 1.42, "Ru1–C16": 2.25, "C14–C16": 1.43, "Ru1–C18": 2.25, "C16–C18": 1.42, "Ru1–C20": 2.29, "C12–C20": 1.43, "C18–C20": 1.43}, "bader_charge_e": -0.14, "bader_charges_e": {"Ru1": 0.61, "C2": -0.1, "C4": -0.09, "C6": -0.12, "C8": -0.11, "C10": -0.09, "C12": -0.1, "C14": -0.13, "C16": -0.12, "C18": -0.1, "C20": -0.09}, "work_function_eV": {"clean": 5.29, "with_it": 4.2}, "d_band_centre_of_the_bonded_atoms_when_clean_eV": -1.46, "largest_move_of_a_slab_atom_Å": 0.04, "wavenumbers_cm-1": "54i 16 28 39 57 87 93 139 152 287 319 348 354 407 412 537 551 566 577 641 688 701 718 776 793 797 807 808 817 824 827 857 864 878 885 957 975 996 1005 1026 1036 1042 1047 1099 1104 1119 1218 1231 1336 1340 1355 1360 1386 1395 1398 1401 2911 2944 3038 3077 3125 3128 3143 3145 3149 3152"}}, "notes": ["RuCp2* is taken as it lands from the gas, with no full bond from its Ru to the slab. A form with one may be much lower, and may be the one in which it lands on another face.", "Whatever has over nine atoms other than H is in a wider cell than the rest. Each energy is taken against its own cell's clean slab."], "run_times": ["a search for a fragment's poses with the learned potential PET-MAD (121 atoms): 428 s on 16 vCPUs (AMD EPYC).", "a search for a step's saddles with the learned potential PET-MAD (122 atoms): 3,989 s on 16 vCPUs (AMD EPYC).", "rev-vdW-DF2 search for a saddle and its ends in our DFT code, with the learned potential PET-MAD choosing the steps (122 atoms): 15,451 s on 16 vCPUs (AMD EPYC).", "rev-vdW-DF2 relaxation of a slab in our DFT code (100 atoms): 82 s on 16 vCPUs (AMD EPYC).", "rev-vdW-DF2 single point on a slab in our DFT code, with a search for lower electronic states, 3 runs (100 to 122 atoms): 43 to 1,473 s each on 16 vCPUs (AMD EPYC).", "r²SCAN+rVV10 single point on a slab in our DFT code, with a search for lower electronic states, 2 runs (100 to 122 atoms): 330 to 659 s each on 16 vCPUs (AMD EPYC).", "optB88-vdW single point on a slab in our DFT code, with a search for lower electronic states, 2 runs (100 to 122 atoms): 94 to 181 s each on 16 vCPUs (AMD EPYC).", "RPBE single point on a slab in our DFT code, with a search for lower electronic states, 2 runs (100 to 122 atoms): 73 to 136 s each on 16 vCPUs (AMD EPYC).", "searches for saddles and their ends with a learned potential, and not DFT (122 atoms): 23 s on one shared H100.", "rev-vdW-DF2 relaxation of a held top in our DFT code, with the learned potential PET-MAD choosing the steps (122 atoms): 296 s on 16 vCPUs (AMD EPYC).", "rev-vdW-DF2 force constants of an adsorbate by finite differences in our DFT code, 4 runs (122 atoms): 1,265 to 2,531 s each on 16 vCPUs (AMD EPYC)."]}